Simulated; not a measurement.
{"formula": "CuAlSe2", "space_group": "P4_2/m", "property": "band gap", "method": {"name": "HSE06, without phonons or spin–orbit coupling, but for the values that name the coupling", "program": "dft", "known_error": "In our tests on 80 compounds of Cu or Ag, HSE06 missed the measured gap by 0.35 eV on average, and was usually too narrow."}, "notes": ["HSE06's band edges were sought on its k-mesh, at points where the ground state's bands lie at or near their edges, and where its own levels pointed to a narrower gap. So a place that symmetry doesn't fix is usually taken from those bands, and is only rough.", "Coordinates of k are in the reciprocal axes of the conventional cell."], "values": {"band_gap_eV": 3.39, "gap_type": "indirect", "valence_top_at": "R", "conduction_bottom_at": "near k = (0.03, 0.1, 0)", "least_direct_gap_eV": 3.92, "least_direct_gap_at": "near k = (0.08, 0.15, 0.21)", "band_gap_with_spin_orbit_eV": 3.38}, "measured": ["Measured on CuAlSe2 (I-42d): band gap 2.67 eV (direct).", "Measured on CuAlSe2 (chalcopyrite, I-42d): band gap 2.71 eV.", "Measured on CuAlSe2 (I-42d): band gap 2.6 eV.", "Measured on CuAlSe2 (I-42d): band gap 2.72 eV (298 K, direct).", "Measured on CuAlSe2 (I-42d): band gap 2.7 eV."], "structure": {"cell": {"a": 5.724, "c": 6.099}, "sites": [["Cu", "2c", 0, 0.5, 0], ["Al", "2e", 0, 0, 0.25], ["Se", "4j", 0.2593, 0.2017, 0]], "relaxed_in": "r²SCAN+rVV10", "starting_structure": "a calculated one from the Open Quantum Materials Database"}, "ground_state": {"method": "r²SCAN+rVV10", "program": "dft", "energy_above_hull_meV_per_atom": 147, "band_gap_eV": 2.52, "magnetic_order": "none"}, "notes_on_the_results": {"notes": ["The gap with spin–orbit coupling is HSE06's, less the 0.01 eV that the coupling takes from the gap in r²SCAN on this structure.", "The remaining notes are on the crystal's structure and ground state.", "The crystal lies 147 meV per atom above another structure of this formula, a measured one (COD 1542202) in space group I-42d."]}, "run_times": {"this_property": ["HSE06 single point with band energies (8 atoms, 54 k-points, bands at 5 k-points): 27 s on 16 vCPUs (AMD EPYC).", "r²SCAN single point, 2 runs (8 atoms): 5 s (48 k-points) and 12 s (200 k-points) on 4 vCPUs (AMD EPYC).", "r²SCAN single point with band energies, 5 runs (8 atoms, 48 k-points): from 7 s (bands at 10 k-points) to 13 s (bands at 63 k-points) on 4 vCPUs (AMD EPYC), summing to 48 s.", "r²SCAN+SOC single point with band energies (8 atoms, 48 k-points, with a search for the band edges over many further k-points): 8 s on 16 vCPUs (AMD EPYC).", "Together these used 14 vCPU-minutes.", "Of these, the runs added for a study of the band edges with spin–orbit coupling (methods run: r²SCAN, r²SCAN+SOC) used 6.5 vCPU-minutes.", "A calculation may also rest on runs that weren't added for it."]}}